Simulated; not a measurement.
{"formula": "Ti2Rh2Sn", "space_group": "P4/mbm", "property": "Mössbauer parameters", "of": {"nucleus": "119Sn"}, "method": {"name": "r²SCAN", "program": "dft", "known_error": "In our tests its isomer shifts missed 27 measured ones by 0.12 mm/s on average, and its splittings were typically a quarter off, and too large for tin(II)."}, "notes": ["The parameters are for atoms at rest. Velocities are for the γ ray of 23.87 keV. The splitting has the sign of eQVzz, for the excited level's tabulated quadrupole moment Q of −132 mb (Stone, IAEA, INDC(NDS)-0833, 2021).", "The isomer shift is against CaSnO₃ or SnO₂, from the density at the nucleus by a straight line that is fitted to the measured shifts of 27 sites. How well it ranks similar crystals hasn't been tested.", "Spin–orbit coupling is left out, which can move the gradients at and beside Sn. In our tests it moved some heavy elements' by next to nothing, and Bi's in Bi₂Se₃ by over half."], "values": {"sites": {"Sn": {"isomer_shift_mm_per_s": 1.62, "quadrupole_splitting_mm_per_s": -0.73, "Vzz_1e21_V_per_m2": 8.86, "asymmetry": 0, "Vzz_axis": "along c (towards a neighbouring Sn)"}}}, "structure": {"cell": {"a": 7.362, "c": 3.008}, "sites": [["Ti", "4g", 0.1624, 0.6624, 0], ["Rh", "4h", 0.368, 0.868, 0.5], ["Sn", "2b", 0, 0, 0.5]], "relaxed_in": "r²SCAN", "starting_structure": "a calculated one from the Open Quantum Materials Database"}, "ground_state": {"method": "r²SCAN", "program": "dft", "energy_above_hull_meV_per_atom": 57, "magnetic_order": "none"}, "notes_on_the_results": {"notes": ["By Löwdin's projections, Sn's valence shell holds 1.39 s and 3.02 p electrons, of which the p orbital along the axis of Vzz holds 0.88 electrons, and the two across it 1.07 each on average. These counts move charge from anions to cations, so they compare only between sites with like neighbours, and to about 0.03 electron. In our tests an imbalance of under 0.2 electron followed the gradient poorly. In a few test crystals an s electron was worth about +3.6 mm/s of shift, and a p electron −0.4."]}, "run_times": {"this_property": ["r²SCAN single point with electric field gradients (10 atoms, 2,430 k-points): 17 s on 16 vCPUs (AMD EPYC).", "r²SCAN single point with electric field gradients (10 atoms, 1,080 k-points): 33 s on 4 vCPUs (AMD EPYC).", "r²SCAN single point (10 atoms, 512 k-points): 27 s on 4 vCPUs (AMD EPYC).", "Together these used 8.5 vCPU-minutes."]}}